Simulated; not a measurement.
{"defect": "a vacancy of O", "place": "3.5 Å into the amorphous SiO₂ from interface 2, monolayer MoS₂ over amorphous SiO₂", "stack": "amorphous SiO₂ on monolayer MoS₂", "series": ["the O vacancy in a stack of amorphous SiO₂ on monolayer MoS₂, by its depth at interface 2, monolayer MoS₂ over amorphous SiO₂"], "model": "The clean cell has 183 atoms and is 12.7 × 11.0 Å in the plane. It repeats 6 Å of monolayer MoS₂ and 16 Å of amorphous SiO₂, with no vacuum. The periodic stack alternates unstrained monolayer MoS₂ with amorphous SiO₂, whose outermost O atoms are 14 Å apart, across van der Waals gaps. The oxide's faces have 2.9 hydroxyl groups per nm². The oxide was melted and quenched alone, between flat walls, on the learned potential NEP89, and then annealed on the learned potential PET-MAD, while a restraint kept the film from polarising along the normal. This one was chosen from 8 that r²SCAN+rVV10 relaxed, by their energies, gaps, built-in fields and odd coordinations. r²SCAN+rVV10 aged it by keeping whichever of 84 local disturbances lowered it, and relaxed its atoms and its period. It is one model of many possible local structures.", "method": "Plane-wave PAW DFT in our DFT code, with waves that fade out about a cutoff of 510 eV and end at 561, the one k-point (¼, ¼, ¼) and 0.01 eV of Gaussian smearing. The meta-GGA r²SCAN and the screened hybrid HSE06 each relaxed all the atoms, at a fixed lattice. In this stack r²SCAN has rVV10 and HSE06 has D3(BJ), and the others have no dispersion. In the model that corrects for periodic images, the sheet has its bulk crystal's permittivities over one layer's spacing, and a further 0.6 Å of vacuum, with smoothed edges, parts it from the insulator on each side. That width was fitted to the far atoms' potentials in 58 charged states of such stacks with glasses, and in five with h-BN. The learned potential PET-MAD, which knows no charge, relaxed 48 starts near this site and proposed 18 forms. Rough neutral single points, and then the relaxed states' orbitals, suggested which charges could be stable with the Fermi level between about -1.6 and 3.7 eV on HSE06's scale below. No charge past ±4 was tried, nor past ±2 in a cell that differs from the clean one only by an O atom or an added H. r²SCAN relaxed the likeliest forms, and some that were built by rule, with the charge +2, +1 or 0. In each charge that it held, it also relaxed any new form among the lowest two that another learned potential found from those forms and 32 or more distortions. That search had two rounds, whose starts and forms are counted together, repeats included. The second had more and other distortions, and handed up to twice as many forms to r²SCAN. HSE06 relaxed the lowest of them and further starts, with the charge +2, +1 or 0. Each charge's lowest state was then solved again, in every functional, with a free spin and a search for lower electronic states. A charge counts only if it stays at the defect. Its periodic images are removed by this study's own solution of Komsa and Pasquarello's model, with a Gaussian charge and a fitted dipole between layers of calculated permittivity, lined up at the far atoms. As a check, HSE06 relaxed each state again in a cell of twice the area, without that search. A layer's band edges are calculated apart, in the same functional on a k-mesh, and lined up by the potential at its inner atoms. They are the bulk material's, and lack a thin layer's confinement, though a monolayer's are those of the lone sheet. A crystal's have r²SCAN's shift from spin–orbit coupling, which nothing else has, and a glass's lie in the tails of its bands. No energy has vibrations or temperature.", "known_errors": "Against 10 measured levels of dangling bonds at Si and SiC under SiO₂, HSE06 was 0.58 eV off on average (28% of the gap). That failed our check, as it did no better between like cases than predicting no change. On Si its +1/0 levels were on average 0.31 eV too low (28%), and its 0/−1 levels 0.13 eV too high (12%). On SiC those of a C adatom over a second-layer C, which may not be the measured centre, were 2.01 eV too high (62%). Against 46 measured levels of main-group defects in bulk crystals, placed in the middle of such stacks' channels, HSE06 gave a value for 43, and was 0.13 eV off on average (7% of the gap). That missed our marks, but beat predicting no change between like cases. Against 24 measured levels of transition metals placed likewise, HSE06 was 0.18 eV off on average (13% of the gap). That passed our check. Against 9 measured levels in insulators, which are less surely assigned, HSE06 gave a value for 7, and was 0.54 eV off on average (8% of the insulator's calculated gap), mostly too low. That missed our marks, but beat predicting no change between like cases. Against 36 measured valence offsets at insulators, HSE06 was 0.73 eV off on average (36% of their size), mostly too low. That missed our marks, but beat predicting no change between like cases. HSE06's isotropic hyperfine couplings were a median of 22% from 9 measured ones. That missed our marks, but beat predicting no change between like cases. This stack's HSE06 barrier for holes from MoS₂ into amorphous SiO₂, as a mean over its interfaces, is 1.17 eV (30%) under one laboratory's measurement. A 4×4 k-mesh moved r²SCAN's formation energies of seven defects by up to 0.03 eV (about 1%) in a stack on Si that is 12 Å wide, and a Si vacancy's by 0.18 eV (about 5%) in one of 11 Å. The search for forms had one round unless the method says two, and it can miss a lower one, above all in a glass. After one round, a harder search put some charge over 0.1 eV lower in r²SCAN in 18 of 70 random defects, by 0.55 eV on average (19% of those formation energies) and up to 1.3. After two, a third round did so in 8 of 50 others, by 0.47 eV on average (23% of those formation energies) and up to 1.0. A state with fewer than two unpaired electrons had our DFT code's light search for lower electronic states, and its standard one lowered none of 180 such states. In 139 defects, VASP's r²SCAN levels on the same structures differed by 0.02 eV on average (0.8% of the first layer's HSE06 gap).", "notes": ["In HSE06's charge +2 and +1 the whole sheet has slid along the film, as only so small a cell allows. That is in its energy.", "In HSE06's charge +2 and +1 the atoms that have moved or rebonded reach nearly or right across the cell, so that form may need its own periodic images. ", "The defect may have further levels in its own layer's wider gap, since a charge whose orbital lies in the bands of monolayer MoS₂ can't be kept on it here."], "conventions": "Edges, levels and orbitals count from each functional's own valence edge of monolayer MoS₂, where that layer comes nearest to the defect. A formation energy has the Fermi level there, and exchanges atoms with O₂ molecules. Atoms keep their numbers in the clean stack. The near atoms' places count from the defect's centre, with z across the layers. Each is at its periodic image nearest that, so a bond may cross the cell's edge. An IAO charge is an atom's charge in our DFT code's intrinsic atomic orbitals. A distortion leaves out any shift of the whole sheet against the film.", "the_site_in_the_clean_stack_in_HSE06": {"atoms": [{"atom": "O162", "bonds_angstrom": ["Si 1.620", "Si 1.629"], "bond_angles_degrees": [146.6], "iao_charge": -0.93}], "distances_between_its_neighbours_angstrom": [3.11]}, "band_edges_eV": {"HSE06": {"monolayer MoS₂": {"valence": 0.0, "conduction": 2.12}, "amorphous SiO₂": {"valence": -2.76, "conduction": 4.72}}, "HISS": {"monolayer MoS₂": {"valence": 0.0, "conduction": 2.14}, "amorphous SiO₂": {"valence": -3.39, "conduction": 5.16}}, "TASK": {"monolayer MoS₂": {"valence": 0.0, "conduction": 1.76}, "amorphous SiO₂": {"valence": -2.38, "conduction": 6.12}}, "r²SCAN": {"monolayer MoS₂": {"valence": 0.0, "conduction": 1.73}, "amorphous SiO₂": {"valence": -2.13, "conduction": 4.12}}}, "lowest held charges as the Fermi level rises through the gap of monolayer MoS₂": {"HSE06": ["+2", "0"], "HISS": ["+2", "0"], "TASK": ["+2", "0"], "r²SCAN": ["+2", "0"]}, "charge_transition_levels": [{"charges": "+2/+1", "eV": {"HSE06": 0.71, "HISS": 0.81, "TASK": 0.62, "r²SCAN": 0.38}, "against monolayer MoS₂": {"in the gap": ["HSE06", "HISS", "TASK", "r²SCAN"]}, "in_HSE06": {"both_charges_can_be_the_lowest": false, "mass_weighted_distortion_angstrom_root_u": 4.9, "from the edges of monolayer MoS₂, eV": {"over_valence": 0.71, "under_conduction": 1.41}, "from the edges of amorphous SiO₂, eV": {"over_valence": 3.46, "under_conduction": 4.01}}}, {"charges": "+2/0", "eV": {"HISS": 0.39, "TASK": 0.21, "r²SCAN": 0.05}, "against monolayer MoS₂": {"in the gap": ["HSE06", "HISS", "TASK", "r²SCAN"]}, "in_HSE06": {"both_charges_can_be_the_lowest": true, "note": "The two charges differ in their bonds, so the distortion and any relaxation energy include that rebonding, which may have a barrier.", "from the edges of monolayer MoS₂, eV": {"under_conduction": 1.76}, "from the edges of amorphous SiO₂, eV": {"over_valence": 3.12, "under_conduction": 4.36}}}, {"charges": "+1/0", "eV": {"HSE06": 0.01, "HISS": -0.02, "TASK": -0.2, "r²SCAN": -0.28}, "against monolayer MoS₂": {"in the gap": ["HSE06"], "under the valence edge": ["HISS", "TASK", "r²SCAN"]}, "in_HSE06": {"both_charges_can_be_the_lowest": false, "note": "The two charges differ in their bonds, so the distortion and any relaxation energy include that rebonding, which may have a barrier.", "from the edges of monolayer MoS₂, eV": {"over_valence": 0.01, "under_conduction": 2.11}, "from the edges of amorphous SiO₂, eV": {"over_valence": 2.77, "under_conduction": 4.7}}}], "U = E(q+1) + E(q−1) − 2E(q), in eV, by q": {"+1": {"HSE06": -0.69, "HISS": -0.84, "TASK": -0.82, "r²SCAN": -0.67}}, "charge_states": [{"charge": "+2", "formation_energy_eV": {"HSE06": 5.23, "HISS": 5.46, "r²SCAN": 5.92}, "in_HSE06": {"net_spin_moment_mu_B": 0, "atoms": [{"atom": "Si58", "bonds_angstrom": {"O131": 1.555, "O105": 1.565, "O139": 1.572}, "bond_angles_degrees": [115.7, 117.7, 126.4], "iao_charge": 1.9, "iao_charge_in_the_clean_stack": 1.85}, {"atom": "Si70", "bonds_angstrom": {"O123": 1.588, "O96": 1.604, "O133": 1.618, "S28": 2.295}, "bond_angles_degrees": [102.8, 106.2, 109.5, 109.9, 112.9, 114.7], "iao_charge": 1.68, "iao_charge_in_the_clean_stack": 1.86}], "distances_across_the_defect_angstrom": {"Si58–Si70": 4.84}, "new_bonds_angstrom": {"S28–Si70": 2.29}, "largest_move_of_a_host_atom_angstrom": {"within 5 Å": 1.73, "beyond": 1.09}, "included_correction_for_periodic_images_eV": 0.46, "near_atoms_angstrom": {"O133": [0.89, 0.37, 1.69], "Si58": [-2.08, 0.93, 0.33], "O131": [-2.1, 0.6, -1.19], "H182": [0.8, 1.22, 2.15], "O139": [-1.42, 2.31, 0.72], "Si70": [2.28, -0.43, 1.93], "O105": [-2.81, -0.05, 1.3], "O123": [2.11, -1.94, 1.46], "O174": [-0.67, 2.83, -1.73], "O170": [0.05, 0.9, -3.49], "O107": [1.82, 2.32, -2.16], "Si61": [0.37, 2.36, -2.87], "O96": [3.55, 0.33, 1.3], "Si79": [-1.35, 3.53, -0.48], "Si86": [2.48, -3.24, 0.55], "Si69": [-3.87, -1.34, 1.02], "Si65": [4.11, 1.01, -0.08], "S28": [2.45, -0.48, 4.21]}}, "higher_forms_without_the_electronic_search": {"r²SCAN": [{"eV_higher": 0.05, "net_spin_moment_mu_B": 0, "new_bonds_angstrom": {"S28–Si70": 2.3}}]}}, {"charge": "+1", "formation_energy_eV": {"HSE06": 5.93, "HISS": 6.27, "r²SCAN": 6.31}, "in_HSE06": {"net_spin_moment_mu_B": 1, "atoms": [{"atom": "Si58", "bonds_angstrom": {"O131": 1.618, "O105": 1.646, "O139": 1.652}, "bond_angles_degrees": [105.5, 107.7, 113.3], "iao_charge": 1.39, "iao_charge_in_the_clean_stack": 1.85}, {"atom": "Si70", "bonds_angstrom": {"O123": 1.586, "O133": 1.601, "O96": 1.601, "S28": 2.293}, "bond_angles_degrees": [100.9, 105.6, 109.9, 110.4, 113.0, 115.8], "iao_charge": 1.68, "iao_charge_in_the_clean_stack": 1.86}], "distances_across_the_defect_angstrom": {"Si58–Si70": 4.47}, "new_bonds_angstrom": {"S28–Si70": 2.29}, "largest_move_of_a_host_atom_angstrom": {"within 5 Å": 1.77, "beyond": 1.48}, "hirshfeld_spins": {"Si58": 0.67}, "hyperfine_couplings_MHz": [{"atom": "Si58", "isotope": "Si-29", "isotropic": -1293.0, "principal_values": [-1410.4, -1234.5, -1234.0]}, {"atom": "O139", "isotope": "O-17", "isotropic": -88.0, "principal_values": [-106.8, -79.0, -78.1]}, {"atom": "O131", "isotope": "O-17", "isotropic": -90.1, "principal_values": [-106.0, -82.5, -81.6]}, {"atom": "O105", "isotope": "O-17", "isotropic": -79.9, "principal_values": [-103.6, -68.5, -67.5]}], "localised_orbitals": [{"eV": -0.1, "spin": "up", "filling": 1.0, "share_on_the_near_atoms": 0.94, "largest_shares": {"Si58": 0.59, "O105": 0.1}}], "included_correction_for_periodic_images_eV": 0.03, "near_atoms_angstrom": {"Si58": [-1.65, 0.66, 0.34], "O133": [1.02, 0.39, 1.75], "O131": [-2.12, 0.63, -1.21], "H182": [0.96, 1.3, 2.06], "O139": [-1.33, 2.25, 0.67], "Si70": [2.38, -0.43, 1.92], "O105": [-2.87, 0.04, 1.25], "O123": [2.17, -1.94, 1.48], "O107": [1.63, 2.35, -2.02], "O170": [-0.04, 0.94, -3.47], "O174": [-0.89, 2.98, -1.83], "Si61": [0.23, 2.41, -2.83], "Si79": [-1.44, 3.47, -0.41], "O96": [3.65, 0.31, 1.29], "Si86": [2.44, -3.28, 0.58], "Si69": [-3.88, -1.21, 1.02], "Si65": [4.11, 1.06, -0.1], "S28": [2.57, -0.48, 4.21]}}, "higher_forms_without_the_electronic_search": {"r²SCAN": [{"eV_higher": 0.84, "net_spin_moment_mu_B": 1, "new_bonds_angstrom": {"Si58–O140": 1.89}}]}}, {"charge": "0", "formation_energy_eV": {"HSE06": 5.95, "HISS": 6.25, "r²SCAN": 6.03}, "in_HSE06": {"net_spin_moment_mu_B": 0, "atoms": [{"atom": "Si58", "bonds_angstrom": {"O131": 1.635, "O139": 1.646, "O105": 1.651, "Si70": 2.498}, "bond_angles_degrees": [100.6, 101.7, 104.6, 112.1, 113.4, 124.6], "iao_charge": 1.4, "iao_charge_in_the_clean_stack": 1.85}, {"atom": "Si70", "bonds_angstrom": {"O133": 1.619, "O123": 1.624, "O96": 1.671, "Si58": 2.498}, "bond_angles_degrees": [92.8, 104.8, 105.4, 105.7, 113.5, 134.0], "iao_charge": 1.4, "iao_charge_in_the_clean_stack": 1.86}], "distances_across_the_defect_angstrom": {"Si58–Si70": 2.5}, "new_bonds_angstrom": {"Si58–Si70": 2.5}, "largest_move_of_a_host_atom_angstrom": {"within 5 Å": 0.85, "beyond": 0.96}, "included_correction_for_periodic_images_eV": 0.0, "near_atoms_angstrom": {"Si70": [0.93, -0.19, 0.63], "Si58": [-1.39, 0.55, 0.07], "O123": [0.95, -1.79, 0.31], "O133": [0.74, 0.15, 2.2], "O96": [2.46, 0.36, 0.23], "O131": [-2.07, 0.4, -1.41], "O139": [-1.29, 2.17, 0.32], "O105": [-2.52, -0.2, 1.01], "H182": [1.49, 0.05, 2.81], "O107": [1.67, 2.22, -2.26], "Si86": [1.89, -3.08, 0.16], "O174": [-0.9, 2.7, -2.23], "Si79": [-1.45, 3.29, -0.85], "Si61": [0.32, 2.24, -3.14], "O170": [0.13, 0.77, -3.81], "Si65": [3.77, 0.86, -0.59], "Si69": [-3.75, -1.27, 0.96]}}, "change of HSE06's formation energy in a cell of twice the area, eV": -0.06, "higher_forms_without_the_electronic_search": {"r²SCAN": [{"eV_higher": 2.44, "net_spin_moment_mu_B": 0, "new_bonds_angstrom": {"S28–Si70": 2.34}}]}}], "to_add_to_HSE06's_formation_energies_eV": {"with O from amorphous SiO₂ that is in equilibrium with the element Si": -4.3}, "agreement_of_the_functionals": {"formation_energies_of_one_sign": "3 of 3"}, "run_times": ["r²SCAN relaxation in our DFT code, 13 runs (182 to 183 atoms): 63 to 757 s each on 16 vCPUs (AMD EPYC, Intel Xeon).", "search of the defect's forms with the learned potential PET-MAD, 2 runs (182 atoms): 314 to 349 s each on 16 vCPUs (AMD EPYC).", "r²SCAN single point with a search for lower states in our DFT code, 4 runs (182 to 183 atoms): 139 to 360 s each on 16 vCPUs (AMD EPYC, Intel Xeon).", "r²SCAN rough single points on the proposed forms in our DFT code, 3 runs (182 atoms): 22 to 87 s each on 16 vCPUs (AMD EPYC).", "relaxations with a learned potential, and not DFT, 6 runs (182 atoms): 4 to 12 s each on one shared H100.", "r²SCAN relaxation in our DFT code, 4 runs (182 to 183 atoms): 15 to 35 s each on one H100.", "HSE06 relaxation in our DFT code (183 atoms): 453 s on 16 vCPUs (AMD EPYC).", "HSE06 single point with a search for lower states in our DFT code (183 atoms): 909 s on 16 vCPUs (AMD EPYC).", "HSE06 relaxation in our DFT code, 7 runs (182 to 365 atoms): 16 to 88 s each on one H100.", "HSE06 single point with a search for lower states in our DFT code, 4 runs (182 atoms): 31 to 40 s each on one H100.", "HISS single point with a search for lower states in our DFT code, 3 runs (182 atoms): 48 to 56 s each on one H100.", "HISS single point with a search for lower states in our DFT code (183 atoms): 1,029 s on 16 vCPUs (AMD EPYC).", "TASK single point with a search for lower states in our DFT code, 3 runs (182 atoms): 13 to 18 s each on one H100.", "TASK single point with a search for lower states in our DFT code (183 atoms): 193 s on 16 vCPUs (AMD EPYC).", "HSE06 relaxation in our DFT code (366 atoms): 61 s on one H200."]}